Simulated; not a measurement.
{"material": "amorphous Be₀.₆Ti₀.₄O₁.₄ on GaN", "family": "amorphous insulators on GaN and silicon carbide", "design": {"channel": "GaN", "host": "Be", "guest": "Ti", "share": 0.4, "nitrogen": 0}, "what": "one periodic stack of amorphous Be₀.₆Ti₀.₄O₁.₄ and GaN(0001), with two interfaces", "formula": "Be33Ga120Ti22H18N120O86", "method": "Quenched from the melt with the learned potential PET-MAD, and partly relaxed in r²SCAN with the channel's inner planes held. The barriers use this stack's line-up, HSE06 edges for the channel, and dielectric-dependent PBE0 edges for the vibrating glass. The channel is two mirrored halves, whose backs are capped with hydrogen and face each other across a gap.", "check_against_measurements": {"summary": "Barriers for holes were compared with 18 photoemission values from three groups, mostly of simple oxides on GaN. A change of insulator within one group's values was 0.63 eV off, against 1.03 eV for predicting no change, but among the metal oxides alone it was hardly better than predicting no change. Barriers for electrons failed the same check (1.6 eV off, no better than no change), and oxynitrides, the interface's own dipole and the other properties are unchecked.", "properties": {"barrier for holes": {"bar": "missed, with an error in a change of 0.63 eV, where 0.5 was allowed and predicting no change gives 1.03", "least_change_taken_as_resolved": "0.65 eV"}}, "failed": {"barrier for electrons": "an error in a change of 1.63 eV, against a bar of 0.50 and 1.60 for predicting no change"}}, "known_limit": "Against 12 measured cases on GaN and SiC, ten of this method's conduction edges were within about 0.8 eV, as often high as low. MgO's was about 3 eV too low, and that of an oxide of Al and Ti 1.5 eV too high. So a change in the barrier for electrons between insulators was no better than predicting none.", "caveats": ["By our own rule, a cell is partly crystallised if its cations' strongest Bragg peak is over half a perfect crystal's. Glassy ones have 0.15 to 0.4 of it, and some lie between.", "The hybrid's gaps of these glasses can miss those of real films by about 2 eV either way. Silica's is 9.9 eV against a measured 8.9 (Afanas'ev and Stesmans, 2000), and MgO's barriers on GaN are 2.3 eV for holes and 0.1 for electrons, against a measured 1.2 and 2.8 (Supardan and colleagues, 2019)."], "quench_ps": 15.0, "partly_crystallised": false, "strongest_bragg_peak_of_the_cations": 0.157, "barriers_ev": {"electrons": 0.653, "holes": 1.455}, "r2scan_gap_at_one_k_point_ev": 2.11, "largest_force_left_ev_angstrom": 0.086, "structure_from_learned_potential": {"lattice_angstrom": [[9.567, 5.524, 0.0], [-9.567, 5.524, 0.0], [0.0, 0.0, 46.981]], "sites_fractional": [["Ga", 0.0043, 0.4972, 0.5983], ["Ga", 0.1623, 0.8305, 0.5949], ["Ga", 0.9963, 0.9968, 0.5931], ["Ga", 0.159, 0.3263, 0.594], ["Ga", 0.3331, 0.6713, 0.6001], ["Ga", 0.3298, 0.1679, 0.596], ["Ga", 0.504, 0.5033, 0.5975], ["Ga", 0.6649, 0.8342, 0.5941], ["Ga", 0.4984, 0.9969, 0.5989], ["Ga", 0.6565, 0.3304, 0.5978], ["Ga", 0.829, 0.6692, 0.597], ["Ga", 0.8253, 0.1624, 0.5995], ["N", 0.1661, 0.6643, 0.5832], ["N", 0.3328, 0.0001, 0.5848], ["N", 0.1644, 0.1634, 0.5812], ["N", 0.3309, 0.5006, 0.586], ["N", 0.4954, 0.8315, 0.5829], ["N", 0.4952, 0.3345, 0.5827], ["N", 0.6662, 0.6684, 0.5815], ["N", 0.8323, 0.0037, 0.5829], ["N", 0.6621, 0.1655, 0.5841], ["N", 0.8326, 0.4989, 0.5869], ["N", 0.9966, 0.8302, 0.5816], ["N", 0.9899, 0.3275, 0.5833], ["Ga", 0.1672, 0.6657, 0.5421], ["Ga", 0.3343, 0.0002, 0.5424], ["Ga", 0.1671, 0.1664, 0.5406], ["Ga", 0.3343, 0.5016, 0.5429], ["Ga", 0.4983, 0.8329, 0.542], ["Ga", 0.4997, 0.3339, 0.5417], ["Ga", 0.6668, 0.6668, 0.5411], ["Ga", 0.833, 0.0015, 0.5415], ["Ga", 0.6662, 0.1662, 0.5427], ["Ga", 0.8336, 0.4998, 0.5432], ["Ga", 0.9992, 0.8322, 0.5409], ["Ga", 0.9973, 0.3322, 0.5419], ["N", 0.0, 0.5, 0.5283], ["N", 0.1667, 0.8333, 0.5283], ["N", 0.0, 0.0, 0.5283], ["N", 0.1667, 0.3333, 0.5283], ["N", 0.3333, 0.6667, 0.5283], ["N", 0.3333, 0.1667, 0.5283], ["N", 0.5, 0.5, 0.5283], ["N", 0.6667, 0.8333, 0.5283], ["N", 0.5, 0.0, 0.5283], ["N", 0.6667, 0.3333, 0.5283], ["N", 0.8333, 0.6667, 0.5283], ["N", 0.8333, 0.1667, 0.5283], ["Ga", 0.0, 0.5, 0.4866], ["Ga", 0.1667, 0.8333, 0.4866], ["Ga", 0.0, 0.0, 0.4866], ["Ga", 0.1667, 0.3333, 0.4866], ["Ga", 0.3333, 0.6667, 0.4866], ["Ga", 0.3333, 0.1667, 0.4866], ["Ga", 0.5, 0.5, 0.4866], ["Ga", 0.6667, 0.8333, 0.4866], ["Ga", 0.5, 0.0, 0.4866], ["Ga", 0.6667, 0.3333, 0.4866], ["Ga", 0.8333, 0.6667, 0.4866], ["Ga", 0.8333, 0.1667, 0.4866], ["N", 0.1667, 0.6667, 0.473], ["N", 0.3333, 1.0, 0.473], ["N", 0.1667, 0.1667, 0.473], ["N", 0.3333, 0.5, 0.473], ["N", 0.5, 0.8333, 0.473], ["N", 0.5, 0.3333, 0.473], ["N", 0.6667, 0.6667, 0.473], ["N", 0.8333, 1.0, 0.473], ["N", 0.6667, 0.1667, 0.473], ["N", 0.8333, 0.5, 0.473], ["N", 0.0, 0.8333, 0.473], ["N", 1.0, 0.3333, 0.473], ["Ga", 0.1667, 0.6667, 0.4314], ["Ga", 0.3333, 1.0, 0.4314], ["Ga", 0.1667, 0.1667, 0.4314], ["Ga", 0.3333, 0.5, 0.4314], ["Ga", 0.5, 0.8333, 0.4314], ["Ga", 0.5, 0.3333, 0.4314], ["Ga", 0.6667, 0.6667, 0.4314], ["Ga", 0.8333, 1.0, 0.4314], ["Ga", 0.6667, 0.1667, 0.4314], ["Ga", 0.8333, 0.5, 0.4314], ["Ga", 0.0, 0.8333, 0.4314], ["Ga", 1.0, 0.3333, 0.4314], ["N", 0.0, 0.5, 0.4177], ["N", 0.1667, 0.8333, 0.4177], ["N", 0.0, 0.0, 0.4177], ["N", 0.1667, 0.3333, 0.4177], ["N", 0.3333, 0.6667, 0.4177], ["N", 0.3333, 0.1667, 0.4177], ["N", 0.5, 0.5, 0.4177], ["N", 0.6667, 0.8333, 0.4177], ["N", 0.5, 0.0, 0.4177], ["N", 0.6667, 0.3333, 0.4177], ["N", 0.8333, 0.6667, 0.4177], ["N", 0.8333, 0.1667, 0.4177], ["Ga", 0.0, 0.5, 0.3761], ["Ga", 0.1667, 0.8333, 0.3761], ["Ga", 0.0, 0.0, 0.3761], ["Ga", 0.1667, 0.3333, 0.3761], ["Ga", 0.3333, 0.6667, 0.3761], ["Ga", 0.3333, 0.1667, 0.3761], ["Ga", 0.5, 0.5, 0.3761], ["Ga", 0.6667, 0.8333, 0.3761], ["Ga", 0.5, 0.0, 0.3761], ["Ga", 0.6667, 0.3333, 0.3761], ["Ga", 0.8333, 0.6667, 0.3761], ["Ga", 0.8333, 0.1667, 0.3761], ["N", 0.1667, 0.6667, 0.3625], ["N", 0.3333, 1.0, 0.3625], ["N", 0.1667, 0.1667, 0.3625], ["N", 0.3333, 0.5, 0.3625], ["N", 0.5, 0.8333, 0.3625], ["N", 0.5, 0.3333, 0.3625], ["N", 0.6667, 0.6667, 0.3625], ["N", 0.8333, 1.0, 0.3625], ["N", 0.6667, 0.1667, 0.3625], ["N", 0.8333, 0.5, 0.3625], ["N", 0.0, 0.8333, 0.3625], ["N", 1.0, 0.3333, 0.3625], ["H", 0.3333, 1.0, 0.3407], ["H", 0.1667, 0.1667, 0.3407], ["H", 0.3333, 0.5, 0.3407], ["H", 0.5, 0.8333, 0.3407], ["H", 0.6667, 0.6667, 0.3407], ["H", 0.6667, 0.1667, 0.3407], ["H", 0.8333, 0.5, 0.3407], ["H", 0.0, 0.8333, 0.3407], ["H", 1.0, 0.3333, 0.3407], ["Ga", 0.0037, 0.4995, 0.0011], ["Ga", 0.173, 0.8319, 0.0041], ["Ga", 0.0122, 0.0022, 0.9968], ["Ga", 0.1685, 0.332, 0.0004], ["Ga", 0.3353, 0.6675, 0.0008], ["Ga", 0.34, 0.1694, 0.9993], ["Ga", 0.5061, 0.4963, 0.0003], ["Ga", 0.6636, 0.8234, 0.9983], ["Ga", 0.5052, 0.9954, 0.0003], ["Ga", 0.6669, 0.33, 0.0018], ["Ga", 0.8394, 0.6696, 0.9995], ["Ga", 0.8388, 0.1667, 0.9996], ["N", 0.169, 0.6633, 0.0159], ["N", 0.3413, 0.0029, 0.0133], ["N", 0.1705, 0.1656, 0.0136], ["N", 0.3379, 0.5, 0.0126], ["N", 0.5036, 0.8307, 0.0146], ["N", 0.5025, 0.3316, 0.0153], ["N", 0.6721, 0.6647, 0.0139], ["N", 0.8376, 0.9948, 0.0102], ["N", 0.6704, 0.1638, 0.0143], ["N", 0.8354, 0.4998, 0.0128], ["N", 0.0053, 0.8365, 0.0141], ["N", 0.0029, 0.3327, 0.0141], ["Ga", 0.167, 0.6658, 0.0564], ["Ga", 0.3356, 0.0018, 0.0552], ["Ga", 0.1667, 0.1656, 0.0548], ["Ga", 0.3341, 0.5002, 0.0547], ["Ga", 0.5007, 0.8331, 0.0554], ["Ga", 0.4999, 0.333, 0.0558], ["Ga", 0.6674, 0.6667, 0.055], ["Ga", 0.8341, 0.9987, 0.0536], ["Ga", 0.6671, 0.1658, 0.0553], ["Ga", 0.8337, 0.5006, 0.055], ["Ga", 0.9999, 0.8344, 0.0553], ["Ga", 0.0003, 0.333, 0.0553], ["N", 0.0, 0.5, 0.0689], ["N", 0.1667, 0.8333, 0.0689], ["N", 0.0, 0.0, 0.0689], ["N", 0.1667, 0.3333, 0.0689], ["N", 0.3333, 0.6667, 0.0689], ["N", 0.3333, 0.1667, 0.0689], ["N", 0.5, 0.5, 0.0689], ["N", 0.6667, 0.8333, 0.0689], ["N", 0.5, 0.0, 0.0689], ["N", 0.6667, 0.3333, 0.0689], ["N", 0.8333, 0.6667, 0.0689], ["N", 0.8333, 0.1667, 0.0689], ["Ga", 0.0, 0.5, 0.1106], ["Ga", 0.1667, 0.8333, 0.1106], ["Ga", 0.0, 0.0, 0.1106], ["Ga", 0.1667, 0.3333, 0.1106], ["Ga", 0.3333, 0.6667, 0.1106], ["Ga", 0.3333, 0.1667, 0.1106], ["Ga", 0.5, 0.5, 0.1106], ["Ga", 0.6667, 0.8333, 0.1106], ["Ga", 0.5, 0.0, 0.1106], ["Ga", 0.6667, 0.3333, 0.1106], ["Ga", 0.8333, 0.6667, 0.1106], ["Ga", 0.8333, 0.1667, 0.1106], ["N", 0.1667, 0.6667, 0.1242], ["N", 0.3333, 1.0, 0.1242], ["N", 0.1667, 0.1667, 0.1242], ["N", 0.3333, 0.5, 0.1242], ["N", 0.5, 0.8333, 0.1242], ["N", 0.5, 0.3333, 0.1242], ["N", 0.6667, 0.6667, 0.1242], ["N", 0.8333, 1.0, 0.1242], ["N", 0.6667, 0.1667, 0.1242], ["N", 0.8333, 0.5, 0.1242], ["N", 0.0, 0.8333, 0.1242], ["N", 1.0, 0.3333, 0.1242], ["Ga", 0.1667, 0.6667, 0.1658], ["Ga", 0.3333, 1.0, 0.1658], ["Ga", 0.1667, 0.1667, 0.1658], ["Ga", 0.3333, 0.5, 0.1658], ["Ga", 0.5, 0.8333, 0.1658], ["Ga", 0.5, 0.3333, 0.1658], ["Ga", 0.6667, 0.6667, 0.1658], ["Ga", 0.8333, 1.0, 0.1658], ["Ga", 0.6667, 0.1667, 0.1658], ["Ga", 0.8333, 0.5, 0.1658], ["Ga", 0.0, 0.8333, 0.1658], ["Ga", 1.0, 0.3333, 0.1658], ["N", 0.0, 0.5, 0.1795], ["N", 0.1667, 0.8333, 0.1795], ["N", 0.0, 0.0, 0.1795], ["N", 0.1667, 0.3333, 0.1795], ["N", 0.3333, 0.6667, 0.1795], ["N", 0.3333, 0.1667, 0.1795], ["N", 0.5, 0.5, 0.1795], ["N", 0.6667, 0.8333, 0.1795], ["N", 0.5, 0.0, 0.1795], ["N", 0.6667, 0.3333, 0.1795], ["N", 0.8333, 0.6667, 0.1795], ["N", 0.8333, 0.1667, 0.1795], ["Ga", 0.0, 0.5, 0.2211], ["Ga", 0.1667, 0.8333, 0.2211], ["Ga", 0.0, 0.0, 0.2211], ["Ga", 0.1667, 0.3333, 0.2211], ["Ga", 0.3333, 0.6667, 0.2211], ["Ga", 0.3333, 0.1667, 0.2211], ["Ga", 0.5, 0.5, 0.2211], ["Ga", 0.6667, 0.8333, 0.2211], ["Ga", 0.5, 0.0, 0.2211], ["Ga", 0.6667, 0.3333, 0.2211], ["Ga", 0.8333, 0.6667, 0.2211], ["Ga", 0.8333, 0.1667, 0.2211], ["N", 0.1667, 0.6667, 0.2347], ["N", 0.3333, 1.0, 0.2347], ["N", 0.1667, 0.1667, 0.2347], ["N", 0.3333, 0.5, 0.2347], ["N", 0.5, 0.8333, 0.2347], ["N", 0.5, 0.3333, 0.2347], ["N", 0.6667, 0.6667, 0.2347], ["N", 0.8333, 1.0, 0.2347], ["N", 0.6667, 0.1667, 0.2347], ["N", 0.8333, 0.5, 0.2347], ["N", 0.0, 0.8333, 0.2347], ["N", 1.0, 0.3333, 0.2347], ["H", 0.3333, 1.0, 0.2565], ["H", 0.1667, 0.1667, 0.2565], ["H", 0.3333, 0.5, 0.2565], ["H", 0.5, 0.8333, 0.2565], ["H", 0.6667, 0.6667, 0.2565], ["H", 0.6667, 0.1667, 0.2565], ["H", 0.8333, 0.5, 0.2565], ["H", 0.0, 0.8333, 0.2565], ["H", 1.0, 0.3333, 0.2565], ["O", 0.8278, 0.8378, 0.7749], ["O", 0.0779, 0.018, 0.957], ["Ti", 0.9142, 0.9709, 0.7086], ["O", 0.9624, 0.1476, 0.8059], ["Be", 0.4528, 0.2489, 0.6533], ["O", 0.882, 0.8173, 0.689], ["O", 0.3526, 0.5043, 0.8748], ["Be", 0.5838, 0.5074, 0.6663], ["O", 0.1301, 0.5304, 0.8638], ["O", 0.5605, 0.8819, 0.6814], ["O", 0.5337, 0.3361, 0.9132], ["O", 0.6852, 0.203, 0.9109], ["Be", 0.3135, 0.1754, 0.8458], ["O", 0.2684, 0.1938, 0.7672], ["O", 0.1458, 0.5872, 0.743], ["Be", 0.214, 0.1262, 0.7361], ["Be", 0.7013, 0.8558, 0.7709], ["O", 0.1505, 0.5688, 0.6893], ["Ti", 0.0807, 0.4501, 0.8306], ["O", 0.5753, 0.5451, 0.6334], ["Ti", 0.5059, 0.919, 0.7674], ["Be", 0.6676, 0.7067, 0.6443], ["Be", 0.2083, 0.1916, 0.9504], ["O", 0.9814, 0.6541, 0.6744], ["O", 0.1873, 0.3593, 0.8292], ["Ti", 0.9859, 0.8479, 0.7645], ["Be", 0.1079, 0.2032, 0.8193], ["O", 0.5544, 0.797, 0.8706], ["Be", 0.5935, 0.4403, 0.8052], ["Be", 0.2218, 0.5157, 0.886], ["Ti", 0.3991, 0.4734, 0.8368], ["Be", 0.7416, 0.6698, 0.6952], ["Ti", 0.4908, 0.0231, 0.8432], ["O", 0.1231, 0.7959, 0.6332], ["O", 0.4258, 0.636, 0.8219], ["O", 0.6595, 0.3249, 0.8627], ["O", 0.4831, 0.805, 0.9172], ["O", 0.7771, 0.2317, 0.7689], ["O", 0.7724, 0.1285, 0.6389], ["Ti", 0.1561, 0.6604, 0.6596], ["Be", 0.4255, 0.8456, 0.6593], ["Ti", 0.0394, 0.8287, 0.945], ["O", 0.4385, 0.3703, 0.673], ["Be", 0.648, 0.9557, 0.6471], ["Ti", 0.8102, 0.1573, 0.8023], ["Be", 0.725, 0.3036, 0.833], ["O", 0.4782, 0.9971, 0.8795], ["O", 0.8745, 0.4671, 0.7214], ["O", 0.3779, 0.594, 0.7108], ["Ti", 0.3179, 0.0074, 0.6906], ["Be", 0.6355, 0.2523, 0.7773], ["O", 0.5367, 0.9803, 0.9612], ["Be", 0.5124, 0.3306, 0.9502], ["Be", 0.4869, 0.7639, 0.8423], ["O", 0.5933, 0.2845, 0.6349], ["Be", 0.1884, 0.3808, 0.9339], ["O", 0.9978, 0.112, 0.6833], ["O", 0.1041, 0.2683, 0.6311], ["O", 0.5171, 0.9934, 0.7314], ["O", 0.5921, 0.5122, 0.8365], ["O", 0.1903, 0.5066, 0.9185], ["O", 0.6048, 0.5022, 0.7727], ["O", 0.2525, 0.2951, 0.9178], ["Ti", 0.6857, 0.2143, 0.6606], ["Be", 0.5736, 0.6219, 0.9465], ["Ti", 0.4172, 0.4012, 0.9009], ["O", 0.208, 0.2482, 0.7175], ["O", 0.6709, 0.1277, 0.8301], ["O", 0.171, 0.8156, 0.9652], ["O", 0.7094, 0.5145, 0.6898], ["O", 0.7461, 0.9501, 0.7162], ["Ti", 0.8191, 0.2802, 0.7287], ["O", 0.9692, 0.2713, 0.7222], ["Be", 0.2281, 0.5919, 0.7705], ["O", 0.3093, 0.1854, 0.635], ["O", 0.9606, 0.6896, 0.7501], ["Ti", 0.34, 0.4064, 0.6989], ["Ti", 0.9929, 0.8076, 0.6567], ["O", 0.3255, 0.0741, 0.7273], ["Be", 0.4905, 0.8161, 0.95], ["O", 0.3539, 0.2111, 0.9608], ["O", 0.3315, 0.7008, 0.9621], ["O", 0.6752, 0.9671, 0.7875], ["Ti", 0.671, 0.1624, 0.947], ["Be", 0.1077, 0.3859, 0.6502], ["Be", 0.6273, 0.9999, 0.7065], ["O", 0.8751, 0.7158, 0.9611], ["O", 0.4182, 0.8463, 0.8286], ["O", 0.4105, 0.3601, 0.8055], ["O", 0.8315, 0.7209, 0.6353], ["O", 0.6275, 0.2925, 0.9631], ["O", 0.5153, 0.9737, 0.6375], ["Be", 0.4748, 0.1162, 0.7421], ["Be", 0.3293, 0.7096, 0.8087], ["O", 0.1877, 0.1258, 0.8256], ["Ti", 0.2888, 0.086, 0.7955], ["O", 0.1595, 0.3029, 0.9621], ["O", 0.0804, 0.7321, 0.9183], ["O", 0.1711, 0.5841, 0.8036], ["O", 0.1588, 0.995, 0.6756], ["Be", 0.5191, 0.7085, 0.8991], ["O", 0.3844, 0.0988, 0.8322], ["O", 0.8234, 0.3785, 0.6663], ["O", 0.2972, 0.4885, 0.7677], ["O", 0.3018, 0.8424, 0.679], ["O", 0.0337, 0.5247, 0.9624], ["O", 0.5346, 0.592, 0.914], ["O", 0.4626, 0.4097, 0.7294], ["O", 0.4722, 0.1463, 0.6752], ["O", 0.6686, 0.8395, 0.633], ["O", 0.0166, 0.9899, 0.6326], ["O", 0.8894, 0.3414, 0.8244], ["Be", 0.8493, 0.5043, 0.6865], ["O", 0.54, 0.4851, 0.962], ["O", 0.3317, 0.7045, 0.6393], ["O", 0.5669, 0.7903, 0.7505], ["O", 0.0713, 0.4921, 0.6353], ["O", 0.0473, 0.9913, 0.7364], ["O", 0.7074, 0.1609, 0.6989], ["O", 0.5982, 0.76, 0.9616], ["O", 0.6112, 0.2859, 0.7435], ["Be", 0.5698, 0.3855, 0.8542], ["Ti", 0.571, 0.7416, 0.7123], ["Be", 0.5136, 0.8896, 0.8905], ["O", 0.1768, 0.366, 0.6778], ["O", 0.8319, 0.1903, 0.9612], ["Be", 0.2282, 0.5869, 0.7168], ["Be", 0.0758, 0.2556, 0.7025], ["Ti", 0.386, 0.3983, 0.7681], ["Ti", 0.1633, 0.6468, 0.9405], ["Ti", 0.1333, 0.1366, 0.6528], ["O", 0.6177, 0.6681, 0.6769], ["O", 0.3517, 0.7625, 0.7764], ["O", 0.4683, 0.0843, 0.7773], ["O", 0.1499, 0.9209, 0.7872], ["Be", 0.6291, 0.2849, 0.8952], ["O", 0.6557, 0.3391, 0.8054], ["Be", 0.0077, 0.5892, 0.7382], ["O", 0.4049, 0.3098, 0.8636], ["O", 0.6843, 0.669, 0.7261], ["Ti", 0.6468, 0.4763, 0.7366]]}, "structure_after_r2scan": {"lattice_angstrom": [[9.567, 5.524, 0.0], [-9.567, 5.524, 0.0], [0.0, 0.0, 46.981]], "sites_fractional": [["Ga", 0.005, 0.498, 0.5985], ["Ga", 0.1619, 0.8311, 0.5952], ["Ga", 0.9963, 0.9974, 0.5932], ["Ga", 0.1602, 0.3277, 0.5943], ["Ga", 0.3332, 0.6728, 0.6002], ["Ga", 0.33, 0.1684, 0.5961], ["Ga", 0.504, 0.5042, 0.5977], ["Ga", 0.6648, 0.8348, 0.5944], ["Ga", 0.4986, 0.9979, 0.5988], ["Ga", 0.6565, 0.3308, 0.5977], ["Ga", 0.829, 0.6698, 0.5971], ["Ga", 0.8256, 0.1633, 0.5994], ["N", 0.1662, 0.6656, 0.5834], ["N", 0.3324, 0.0003, 0.5848], ["N", 0.1644, 0.1641, 0.5814], ["N", 0.3314, 0.5019, 0.586], ["N", 0.4959, 0.8326, 0.583], ["N", 0.4954, 0.3354, 0.5828], ["N", 0.6664, 0.6693, 0.5816], ["N", 0.8323, 0.0041, 0.583], ["N", 0.6626, 0.1665, 0.584], ["N", 0.8328, 0.4996, 0.5869], ["N", 0.9964, 0.8309, 0.5818], ["N", 0.9912, 0.3284, 0.5834], ["Ga", 0.1672, 0.666, 0.5422], ["Ga", 0.3342, 0.0003, 0.5424], ["Ga", 0.1671, 0.1665, 0.5407], ["Ga", 0.3342, 0.5018, 0.543], ["Ga", 0.4985, 0.833, 0.542], ["Ga", 0.4997, 0.3341, 0.5418], ["Ga", 0.6669, 0.6669, 0.5412], ["Ga", 0.8329, 0.0015, 0.5415], ["Ga", 0.6662, 0.1663, 0.5426], ["Ga", 0.8336, 0.4999, 0.5432], ["Ga", 0.9993, 0.8324, 0.541], ["Ga", 0.9974, 0.3321, 0.542], ["N", 0.0, 0.5, 0.5283], ["N", 0.1667, 0.8333, 0.5283], ["N", 0.0, 0.0, 0.5283], ["N", 0.1667, 0.3333, 0.5283], ["N", 0.3333, 0.6667, 0.5283], ["N", 0.3333, 0.1667, 0.5283], ["N", 0.5, 0.5, 0.5283], ["N", 0.6667, 0.8333, 0.5283], ["N", 0.5, 0.0, 0.5283], ["N", 0.6667, 0.3333, 0.5283], ["N", 0.8333, 0.6667, 0.5283], ["N", 0.8333, 0.1667, 0.5283], ["Ga", 0.0, 0.5, 0.4866], ["Ga", 0.1667, 0.8333, 0.4866], ["Ga", 0.0, 0.0, 0.4866], ["Ga", 0.1667, 0.3333, 0.4866], ["Ga", 0.3333, 0.6667, 0.4866], ["Ga", 0.3333, 0.1667, 0.4866], ["Ga", 0.5, 0.5, 0.4866], ["Ga", 0.6667, 0.8333, 0.4866], ["Ga", 0.5, 0.0, 0.4866], ["Ga", 0.6667, 0.3333, 0.4866], ["Ga", 0.8333, 0.6667, 0.4866], ["Ga", 0.8333, 0.1667, 0.4866], ["N", 0.1667, 0.6667, 0.473], ["N", 0.3333, 1.0, 0.473], ["N", 0.1667, 0.1667, 0.473], ["N", 0.3333, 0.5, 0.473], ["N", 0.5, 0.8333, 0.473], ["N", 0.5, 0.3333, 0.473], ["N", 0.6667, 0.6667, 0.473], ["N", 0.8333, 1.0, 0.473], ["N", 0.6667, 0.1667, 0.473], ["N", 0.8333, 0.5, 0.473], ["N", 0.0, 0.8333, 0.473], ["N", 1.0, 0.3333, 0.473], ["Ga", 0.1667, 0.6667, 0.4314], ["Ga", 0.3333, 1.0, 0.4314], ["Ga", 0.1667, 0.1667, 0.4314], ["Ga", 0.3333, 0.5, 0.4314], ["Ga", 0.5, 0.8333, 0.4314], ["Ga", 0.5, 0.3333, 0.4314], ["Ga", 0.6667, 0.6667, 0.4314], ["Ga", 0.8333, 1.0, 0.4314], ["Ga", 0.6667, 0.1667, 0.4314], ["Ga", 0.8333, 0.5, 0.4314], ["Ga", 0.0, 0.8333, 0.4314], ["Ga", 1.0, 0.3333, 0.4314], ["N", 0.0, 0.5, 0.4177], ["N", 0.1667, 0.8333, 0.4177], ["N", 0.0, 0.0, 0.4177], ["N", 0.1667, 0.3333, 0.4177], ["N", 0.3333, 0.6667, 0.4177], ["N", 0.3333, 0.1667, 0.4177], ["N", 0.5, 0.5, 0.4177], ["N", 0.6667, 0.8333, 0.4177], ["N", 0.5, 0.0, 0.4177], ["N", 0.6667, 0.3333, 0.4177], ["N", 0.8333, 0.6667, 0.4177], ["N", 0.8333, 0.1667, 0.4177], ["Ga", 0.0, 0.5, 0.3761], ["Ga", 0.1667, 0.8333, 0.3761], ["Ga", 0.0, 0.0, 0.3761], ["Ga", 0.1667, 0.3333, 0.3761], ["Ga", 0.3333, 0.6667, 0.3761], ["Ga", 0.3333, 0.1667, 0.3761], ["Ga", 0.5, 0.5, 0.3761], ["Ga", 0.6667, 0.8333, 0.3761], ["Ga", 0.5, 0.0, 0.3761], ["Ga", 0.6667, 0.3333, 0.3761], ["Ga", 0.8333, 0.6667, 0.3761], ["Ga", 0.8333, 0.1667, 0.3761], ["N", 0.1667, 0.6667, 0.3625], ["N", 0.3333, 1.0, 0.3625], ["N", 0.1667, 0.1667, 0.3625], ["N", 0.3333, 0.5, 0.3625], ["N", 0.5, 0.8333, 0.3625], ["N", 0.5, 0.3333, 0.3625], ["N", 0.6667, 0.6667, 0.3625], ["N", 0.8333, 1.0, 0.3625], ["N", 0.6667, 0.1667, 0.3625], ["N", 0.8333, 0.5, 0.3625], ["N", 0.0, 0.8333, 0.3625], ["N", 1.0, 0.3333, 0.3625], ["H", 0.3333, 1.0, 0.3407], ["H", 0.1667, 0.1667, 0.3407], ["H", 0.3333, 0.5, 0.3407], ["H", 0.5, 0.8333, 0.3407], ["H", 0.6667, 0.6667, 0.3407], ["H", 0.6667, 0.1667, 0.3407], ["H", 0.8333, 0.5, 0.3407], ["H", 0.0, 0.8333, 0.3407], ["H", 1.0, 0.3333, 0.3407], ["Ga", 0.0028, 0.5002, 0.0011], ["Ga", 0.1719, 0.8325, 0.0041], ["Ga", 0.0113, 0.0027, 0.9971], ["Ga", 0.1676, 0.3325, 0.0006], ["Ga", 0.334, 0.668, 0.0011], ["Ga", 0.3389, 0.1702, 0.9996], ["Ga", 0.5051, 0.4972, 0.0003], ["Ga", 0.6615, 0.8235, 0.998], ["Ga", 0.5044, 0.9959, 0.0003], ["Ga", 0.6655, 0.3307, 0.0018], ["Ga", 0.8392, 0.6709, 0.9996], ["Ga", 0.8376, 0.1675, 0.9995], ["N", 0.1679, 0.664, 0.0159], ["N", 0.3405, 0.0035, 0.0132], ["N", 0.1699, 0.1664, 0.0139], ["N", 0.3371, 0.5005, 0.0127], ["N", 0.5027, 0.8314, 0.0146], ["N", 0.5019, 0.3326, 0.0153], ["N", 0.6714, 0.6656, 0.0136], ["N", 0.8362, 0.9954, 0.01], ["N", 0.6695, 0.1648, 0.0142], ["N", 0.8345, 0.5006, 0.0127], ["N", 0.0049, 0.8371, 0.0143], ["N", 0.0019, 0.3333, 0.014], ["Ga", 0.167, 0.6658, 0.0564], ["Ga", 0.3355, 0.0019, 0.0551], ["Ga", 0.1667, 0.1659, 0.055], ["Ga", 0.3339, 0.5001, 0.0548], ["Ga", 0.5007, 0.8333, 0.0555], ["Ga", 0.4998, 0.3332, 0.0558], ["Ga", 0.6674, 0.6669, 0.0549], ["Ga", 0.8338, 0.9987, 0.0536], ["Ga", 0.6669, 0.1661, 0.0553], ["Ga", 0.8334, 0.5006, 0.0549], ["Ga", 0.9998, 0.8344, 0.0554], ["Ga", 0.0002, 0.3331, 0.0553], ["N", 0.0, 0.5, 0.0689], ["N", 0.1667, 0.8333, 0.0689], ["N", 0.0, 0.0, 0.0689], ["N", 0.1667, 0.3333, 0.0689], ["N", 0.3333, 0.6667, 0.0689], ["N", 0.3333, 0.1667, 0.0689], ["N", 0.5, 0.5, 0.0689], ["N", 0.6667, 0.8333, 0.0689], ["N", 0.5, 0.0, 0.0689], ["N", 0.6667, 0.3333, 0.0689], ["N", 0.8333, 0.6667, 0.0689], ["N", 0.8333, 0.1667, 0.0689], ["Ga", 0.0, 0.5, 0.1106], ["Ga", 0.1667, 0.8333, 0.1106], ["Ga", 0.0, 0.0, 0.1106], ["Ga", 0.1667, 0.3333, 0.1106], ["Ga", 0.3333, 0.6667, 0.1106], ["Ga", 0.3333, 0.1667, 0.1106], ["Ga", 0.5, 0.5, 0.1106], ["Ga", 0.6667, 0.8333, 0.1106], ["Ga", 0.5, 0.0, 0.1106], ["Ga", 0.6667, 0.3333, 0.1106], ["Ga", 0.8333, 0.6667, 0.1106], ["Ga", 0.8333, 0.1667, 0.1106], ["N", 0.1667, 0.6667, 0.1242], ["N", 0.3333, 1.0, 0.1242], ["N", 0.1667, 0.1667, 0.1242], ["N", 0.3333, 0.5, 0.1242], ["N", 0.5, 0.8333, 0.1242], ["N", 0.5, 0.3333, 0.1242], ["N", 0.6667, 0.6667, 0.1242], ["N", 0.8333, 1.0, 0.1242], ["N", 0.6667, 0.1667, 0.1242], ["N", 0.8333, 0.5, 0.1242], ["N", 0.0, 0.8333, 0.1242], ["N", 1.0, 0.3333, 0.1242], ["Ga", 0.1667, 0.6667, 0.1658], ["Ga", 0.3333, 1.0, 0.1658], ["Ga", 0.1667, 0.1667, 0.1658], ["Ga", 0.3333, 0.5, 0.1658], ["Ga", 0.5, 0.8333, 0.1658], ["Ga", 0.5, 0.3333, 0.1658], ["Ga", 0.6667, 0.6667, 0.1658], ["Ga", 0.8333, 1.0, 0.1658], ["Ga", 0.6667, 0.1667, 0.1658], ["Ga", 0.8333, 0.5, 0.1658], ["Ga", 0.0, 0.8333, 0.1658], ["Ga", 1.0, 0.3333, 0.1658], ["N", 0.0, 0.5, 0.1795], ["N", 0.1667, 0.8333, 0.1795], ["N", 0.0, 0.0, 0.1795], ["N", 0.1667, 0.3333, 0.1795], ["N", 0.3333, 0.6667, 0.1795], ["N", 0.3333, 0.1667, 0.1795], ["N", 0.5, 0.5, 0.1795], ["N", 0.6667, 0.8333, 0.1795], ["N", 0.5, 0.0, 0.1795], ["N", 0.6667, 0.3333, 0.1795], ["N", 0.8333, 0.6667, 0.1795], ["N", 0.8333, 0.1667, 0.1795], ["Ga", 0.0, 0.5, 0.2211], ["Ga", 0.1667, 0.8333, 0.2211], ["Ga", 0.0, 0.0, 0.2211], ["Ga", 0.1667, 0.3333, 0.2211], ["Ga", 0.3333, 0.6667, 0.2211], ["Ga", 0.3333, 0.1667, 0.2211], ["Ga", 0.5, 0.5, 0.2211], ["Ga", 0.6667, 0.8333, 0.2211], ["Ga", 0.5, 0.0, 0.2211], ["Ga", 0.6667, 0.3333, 0.2211], ["Ga", 0.8333, 0.6667, 0.2211], ["Ga", 0.8333, 0.1667, 0.2211], ["N", 0.1667, 0.6667, 0.2347], ["N", 0.3333, 1.0, 0.2347], ["N", 0.1667, 0.1667, 0.2347], ["N", 0.3333, 0.5, 0.2347], ["N", 0.5, 0.8333, 0.2347], ["N", 0.5, 0.3333, 0.2347], ["N", 0.6667, 0.6667, 0.2347], ["N", 0.8333, 1.0, 0.2347], ["N", 0.6667, 0.1667, 0.2347], ["N", 0.8333, 0.5, 0.2347], ["N", 0.0, 0.8333, 0.2347], ["N", 1.0, 0.3333, 0.2347], ["H", 0.3333, 1.0, 0.2565], ["H", 0.1667, 0.1667, 0.2565], ["H", 0.3333, 0.5, 0.2565], ["H", 0.5, 0.8333, 0.2565], ["H", 0.6667, 0.6667, 0.2565], ["H", 0.6667, 0.1667, 0.2565], ["H", 0.8333, 0.5, 0.2565], ["H", 0.0, 0.8333, 0.2565], ["H", 1.0, 0.3333, 0.2565], ["O", 0.8249, 0.842, 0.7753], ["O", 0.0766, 0.0193, 0.9576], ["Ti", 0.9127, 0.9755, 0.708], ["O", 0.9601, 0.1595, 0.8052], ["Be", 0.4532, 0.2505, 0.6534], ["O", 0.8786, 0.8194, 0.689], ["O", 0.3463, 0.5087, 0.8748], ["Be", 0.581, 0.5086, 0.6666], ["O", 0.1192, 0.5273, 0.864], ["O", 0.559, 0.8853, 0.6815], ["O", 0.5265, 0.3361, 0.913], ["O", 0.6821, 0.2066, 0.9109], ["Be", 0.3044, 0.1783, 0.8449], ["O", 0.2645, 0.1962, 0.7666], ["O", 0.1428, 0.5912, 0.7435], ["Be", 0.2107, 0.1278, 0.7355], ["Be", 0.6985, 0.8602, 0.7713], ["O", 0.1516, 0.5786, 0.6899], ["Ti", 0.0729, 0.4525, 0.8303], ["O", 0.5721, 0.5464, 0.6338], ["Ti", 0.5035, 0.9225, 0.7672], ["Be", 0.6645, 0.7075, 0.6445], ["Be", 0.2033, 0.1902, 0.9513], ["O", 0.9797, 0.6568, 0.6749], ["O", 0.1828, 0.3647, 0.8294], ["Ti", 0.9811, 0.85, 0.7642], ["Be", 0.1042, 0.2107, 0.8187], ["O", 0.5491, 0.7998, 0.8709], ["Be", 0.5831, 0.4393, 0.8053], ["Be", 0.2132, 0.5151, 0.8862], ["Ti", 0.3918, 0.477, 0.8369], ["Be", 0.7387, 0.6719, 0.6957], ["Ti", 0.4841, 0.0269, 0.8434], ["O", 0.1226, 0.8001, 0.6336], ["O", 0.4226, 0.6417, 0.8222], ["O", 0.6475, 0.322, 0.8625], ["O", 0.4686, 0.8021, 0.917], ["O", 0.7698, 0.2349, 0.7686], ["O", 0.7733, 0.1312, 0.6389], ["Ti", 0.1554, 0.6642, 0.6595], ["Be", 0.4252, 0.8497, 0.659], ["Ti", 0.0388, 0.8307, 0.9445], ["O", 0.4362, 0.3712, 0.6732], ["Be", 0.6483, 0.9594, 0.6469], ["Ti", 0.8045, 0.1628, 0.8021], ["Be", 0.7155, 0.3041, 0.8327], ["O", 0.473, 0.9996, 0.8798], ["O", 0.8769, 0.468, 0.7212], ["O", 0.3759, 0.5991, 0.7116], ["Ti", 0.317, 0.0107, 0.6904], ["Be", 0.6269, 0.2533, 0.7769], ["O", 0.5325, 0.9807, 0.9611], ["Be", 0.5068, 0.3307, 0.9502], ["Be", 0.484, 0.7697, 0.8423], ["O", 0.593, 0.2864, 0.6348], ["Be", 0.1818, 0.3793, 0.934], ["O", 0.9978, 0.1173, 0.6827], ["O", 0.1124, 0.2745, 0.6318], ["O", 0.5171, 0.9993, 0.7312], ["O", 0.5836, 0.5118, 0.8367], ["O", 0.1846, 0.5052, 0.9187], ["O", 0.5979, 0.5052, 0.7732], ["O", 0.2475, 0.296, 0.9178], ["Ti", 0.686, 0.2178, 0.6604], ["Be", 0.5662, 0.6216, 0.9464], ["Ti", 0.4109, 0.4026, 0.9009], ["O", 0.2067, 0.2496, 0.7168], ["O", 0.6645, 0.1292, 0.8302], ["O", 0.1683, 0.8168, 0.9652], ["O", 0.7072, 0.5168, 0.6905], ["O", 0.7449, 0.9539, 0.7162], ["Ti", 0.8204, 0.282, 0.7285], ["O", 0.9689, 0.2684, 0.7234], ["Be", 0.224, 0.5962, 0.771], ["O", 0.3091, 0.1831, 0.6353], ["O", 0.956, 0.6921, 0.7495], ["Ti", 0.3371, 0.4105, 0.6985], ["Ti", 0.9891, 0.8078, 0.6569], ["O", 0.3214, 0.0742, 0.7272], ["Be", 0.4832, 0.8153, 0.9499], ["O", 0.35, 0.2118, 0.9611], ["O", 0.3268, 0.6996, 0.9626], ["O", 0.6716, 0.9708, 0.7877], ["Ti", 0.6663, 0.1635, 0.9469], ["Be", 0.1086, 0.3892, 0.6504], ["Be", 0.6263, 0.0044, 0.7062], ["O", 0.8762, 0.7179, 0.9611], ["O", 0.4116, 0.8494, 0.8292], ["O", 0.403, 0.3607, 0.8056], ["O", 0.8294, 0.7199, 0.6354], ["O", 0.6216, 0.2917, 0.9632], ["O", 0.5161, 0.9779, 0.6375], ["Be", 0.4706, 0.1182, 0.7419], ["Be", 0.3262, 0.7146, 0.809], ["O", 0.1797, 0.1295, 0.8246], ["Ti", 0.2825, 0.0883, 0.7951], ["O", 0.155, 0.3022, 0.9623], ["O", 0.0794, 0.7324, 0.9182], ["O", 0.1677, 0.5903, 0.8042], ["O", 0.1556, 0.9969, 0.6761], ["Be", 0.5061, 0.7062, 0.8989], ["O", 0.3738, 0.0988, 0.8322], ["O", 0.8229, 0.3824, 0.6663], ["O", 0.2898, 0.4903, 0.7685], ["O", 0.3024, 0.8477, 0.6786], ["O", 0.0286, 0.5248, 0.9624], ["O", 0.5262, 0.593, 0.9141], ["O", 0.4563, 0.4149, 0.7297], ["O", 0.4734, 0.1504, 0.6757], ["O", 0.6684, 0.8417, 0.6333], ["O", 0.0133, 0.99, 0.6327], ["O", 0.8806, 0.3462, 0.8239], ["Be", 0.8475, 0.5069, 0.687], ["O", 0.5345, 0.4853, 0.9618], ["O", 0.3313, 0.7087, 0.6393], ["O", 0.5657, 0.795, 0.7507], ["O", 0.0715, 0.4944, 0.6357], ["O", 0.0431, 0.9945, 0.7362], ["O", 0.7085, 0.165, 0.6987], ["O", 0.5922, 0.7602, 0.9614], ["O", 0.6021, 0.2893, 0.7437], ["Be", 0.5581, 0.3832, 0.854], ["Ti", 0.5688, 0.7459, 0.7123], ["Be", 0.5055, 0.8895, 0.8905], ["O", 0.1737, 0.3748, 0.6789], ["O", 0.827, 0.191, 0.9612], ["Be", 0.227, 0.5925, 0.7174], ["Be", 0.0753, 0.2588, 0.7026], ["Ti", 0.3795, 0.4009, 0.7684], ["Ti", 0.1597, 0.6472, 0.9408], ["Ti", 0.1322, 0.1354, 0.6527], ["O", 0.6145, 0.6692, 0.6773], ["O", 0.3495, 0.7661, 0.7766], ["O", 0.4636, 0.0859, 0.7771], ["O", 0.1442, 0.9228, 0.7868], ["Be", 0.6222, 0.2855, 0.8952], ["O", 0.6448, 0.3379, 0.8052], ["Be", 0.0046, 0.5917, 0.7382], ["O", 0.3944, 0.3106, 0.8632], ["O", 0.6806, 0.6724, 0.7264], ["Ti", 0.6386, 0.4783, 0.737]]}, "definitions": "The barrier for holes is the channel's valence edge less the insulator's, and that for electrons is the insulator's conduction edge less the channel's. By our own rule, the glass's valence edge passes over one filled level for every 20 anions, which in oxides usually puts it 0.2 to 0.7 eV under the highest, and with nitrogen can put it further. Its conduction edge passes over up to as many empty levels that are spread over fewer than ten atoms.", "run_times": ["r²SCAN and HSE06 on the channel's crystal (4 atoms): 11 s on 16 vCPUs (Intel Xeon).", "melt, quench and vibrations of the glass with PET-MAD, 6 runs (120 atoms): 2,439 to 3,404 s each on 4 vCPUs (AMD EPYC).", "r²SCAN relaxation of the glass in the DFT code, 6 runs (120 atoms): 126 to 853 s each on 16 vCPUs (AMD EPYC, Intel Xeon).", "levels of the glass in the DFT code, once with HSE06 and twice with dielectric-dependent PBE0, 6 runs (120 atoms): 189 to 798 s each on 16 vCPUs (AMD EPYC, Intel Xeon).", "melt and quench of the insulator on the channel with PET-MAD, 10 runs (309 atoms): 869 to 2,439 s each on 16 vCPUs (AMD EPYC, Intel Xeon).", "r²SCAN relaxation of the stack in the DFT code, 10 runs (399 atoms): 353 to 809 s each on 16 vCPUs (AMD EPYC, Intel Xeon)."]}